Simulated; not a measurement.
{"formula": "Ca2Pd4Ga3Al", "space_group": "P-4m2", "property": "plasma frequency and Fermi velocity", "method": {"name": "r²SCAN", "program": "The DFT code and BoltzTraP2 26.3.1", "known_error": "In our tests on 28 metals, its plasma frequencies missed the measured ones by 13% in the median and were mostly too high, most of all in the magnets Fe and FeSn, at 1.7 and 2.6 times the measured."}, "notes": ["BoltzTraP2 interpolated the bands from 702 irreducible k-points. The sums over the Fermi surface are at 300 K, without spin–orbit coupling. The plasma frequency is Drude's, unscreened. All electrons are taken to have one mean free path λ, which isn't calculated. Correlations that make electrons heavier are left out."], "values": {"plasma_frequency_eV": 4.7, "rms_fermi_velocity_1e5_m_per_s": 5.83, "resistivity_times_mean_free_path_1e-16_ohm_m2": 13.8, "lowest_plasma_frequency_eV": 4.15, "highest_plasma_frequency_eV": 4.95, "resistivity_times_mean_free_path_along_best_axis_1e-16_ohm_m2": 11.8, "resistivity_times_mean_free_path_along_worst_axis_1e-16_ohm_m2": 21.3}, "structure": {"cell": {"a": 4.137, "c": 10.881}, "sites": [["Ca", "2g", 0, 0.5, 0.2508], ["Pd", "1a", 0, 0, 0], ["Pd", "1b", 0.5, 0.5, 0], ["Pd", "2g", 0, 0.5, 0.6365], ["Ga", "1c", 0.5, 0.5, 0.5], ["Ga", "2g", 0, 0.5, 0.8683], ["Al", "1d", 0, 0, 0.5]], "relaxed_in": "r²SCAN", "starting_structure": "a calculated one from the Alexandria database"}, "ground_state": {"method": "r²SCAN", "program": "dft", "energy_above_hull_meV_per_atom": 25, "magnetic_order": "none"}, "notes_on_the_results": {"notes": ["The plasma frequency is 4.95 eV in the ab plane and 4.15 along c, with a root mean square of 4.70. On their own k-mesh, these sums have 0.46 states per eV and atom at the Fermi level.", "The resistivity times λ is 11.8 × 10⁻¹⁶ Ω m² in the ab plane and 21.3 along c, with a harmonic mean of 13.8."]}, "run_times": {"this_property": ["r²SCAN single point with band energies (10 atoms, 256 k-points, bands at 50 k-points): 29 s on 4 vCPUs (AMD EPYC).", "r²SCAN single point with band energies, 6 runs (10 atoms, 256 k-points): from 14 s (bands at 126 k-points) to 32 s (bands at 320 k-points) on 16 vCPUs (AMD EPYC), summing to 2.4 min.", "BoltzTraP2, band interpolation and Boltzmann transport, 4 runs (10 atoms, 10 bands): from 8 s (50 irreducible k-points) to 11 s (702 irreducible k-points) on 4 vCPUs (AMD EPYC), summing to 35 s.", "Together these used 42 vCPU-minutes."]}}